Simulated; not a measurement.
{"formula": "CaYRu2Si2", "space_group": "P4mm", "property": "optical response and colour of a metal", "method": {"name": "r²SCAN", "program": "dft", "known_error": "In our tests on 21 metals, its reflectance near 633 nm missed the measured one by 4 percentage points in the median, but by 19 to 28 in copper, TiN and AuAl₂, and in an earlier test by 38 in VN."}, "notes": ["The spectrum is that of independent particles, without local fields or spin–orbit coupling. The free electrons' damping isn't calculated, but taken as 0.1 eV. The transitions between bands are smeared by 0.1 eV, and their lifetimes, which would smooth peaks and dips, are left out.", "A reflectance is a flat surface's at normal incidence, and the colour is that of its mirror reflection in daylight. They and ε are means over polarisations. The film is free-standing and has that mean ε, and the sunlight is AM1.5G. The sphere is far smaller than the wavelength, and a value for a range is a mean over photon energy.", "The lowest plasmon is taken as the first energy at which ε₁ rises through zero with an ε₂ under 2, or under 5 if that zero is sharp. The strongest peak of energy loss can lie far higher. Over 8 eV ε₁ often grazes zero, so the plasmon can be many eV wide, and another zero could have counted. Its energy hasn't been tested against measurement."], "structure": {"cell": {"a": 4.239, "c": 6.517}, "sites": [["Ca", "1a", 0, 0, 0], ["Y", "1b", 0.5, 0.5, 0.3614], ["Ru", "2c", 0.5, 0, 0.6721], ["Si", "1a", 0, 0, 0.4945], ["Si", "1b", 0.5, 0.5, 0.8519]], "relaxed_in": "r²SCAN", "starting_structure": "a calculated one from the Open Quantum Materials Database"}, "values": {"unscreened_plasma_energy_of_free_electrons_eV": 2.84, "least_unscreened_plasma_energy_over_polarisations_eV": 2.18, "polarisation_of_plasmon_and_onset": "across c", "lowest_plasmon_eV": 16.75, "interband_onset_eV": null, "reflectance_percent": {"450 nm": 38, "550 nm": 48, "633 nm": 49, "650 nm": 49}, "permittivity_at_633_nm": {"ε1": 4.7, "ε2": 17}, "interband_ε2": {"0.5 eV": 13, "0.75 eV": 18, "1 eV": 22, "1.25 eV": 24, "1.5 eV": 17, "2 eV": 17, "3 eV": 8.9, "5 eV": 8.1}, "colour_CIELAB": {"L*": 74, "a*": 0, "b*": 11, "C*": 11}, "sunlight_absorbed_by_an_opaque_piece_percent": 52, "daylight_through_a_10_nm_film_percent": 30, "width_of_hyperbolic_range_eV": 0.0, "absorption_of_a_small_sphere_in_water_um2_per_um3": {"400 to 700 nm": 18, "700 to 1350 nm": 5.8}, "mean_interband_ε2_from_800_to_2500_nm": 20}, "ground_state": {"method": "r²SCAN", "program": "dft", "energy_above_hull_meV_per_atom": 23, "magnetic_order": "none"}, "notes_on_the_results": {"notes": ["The free electrons' plasma energy is 2.84 eV (3.1 across c and 2.2 along c). The plasmon is given for light polarised across c, where the crystal conducts best. That polarisation's ε₁ first rises through zero at 0.65 eV, but with an ε₂ of 14 that is too damped to count as a plasmon. The lowest zero that is sharp, or has little loss, is the plasmon at 16.75 eV. By axis, the lowest plasmons are: none under 8 eV (a zero at 0.65 eV is too damped) across c and 7.40 eV (a zero at 0.52 eV is too damped) along c.", "Up to 8 eV, the mean ε₂ of the transitions between bands has local peaks of 25 at 1.2 eV and 9.6 at 4.5 eV. For light polarised across c, the ε₂ of the transitions between bands is already over 1 at 0.3 eV, the lowest energy that is looked at, so no onset is given. A clear window, in which it stays under 1 just above the plasmon, is looked for only where the plasmon lies under 5 eV.", "At 633 nm, by axis, ε is 8.1 + 21i across c and −2.2 + 10i along c. Depending on the polarisation, it reflects 50% across c and 47% along c, a contrast of 3 points.", "Between 0.5 and 5 eV, a small sphere of it in water absorbs with its most prominent peak at 3.56 eV, where its cross-section for each volume is 35 μm² per μm³ and ε is −0.34 + 7.4i for the polarisation that absorbs most. By 5 eV that cross-section has risen further, to 51. The sphere's plasmon needs ε₁ near −3.5 and a small ε₂.", "From 1.19 eV to 2.29 eV, ε₁ is negative for one polarisation and positive for another, and that is the widest of several such stretches. But to count as hyperbolic it has to be larger in size than ε₂ in both, and no such range is 0.05 eV wide. Within that stretch it comes nearest at 1.40 eV, where ε is 7.9 + 20i across c and −7.4 + 21i along c."]}, "run_times": {"this_property": ["r²SCAN single point with independent-particle optics (6 atoms, 500 k-points, 87 bands, k·p interpolation between the k-points): 49 s on 4 vCPUs (AMD EPYC)."]}}